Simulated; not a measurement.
{"series": "A film of a wurtzite-type crystal (0001), 8 cation planes thick, at the polar bulk's lattice, between Al(001) electrodes", "what_changes": "the film", "about": "These values are gathered from the members' own records, and the series may have further members that aren't given here. A pair of members is compared in the methods that have both. The methods disagree on it if two put it in opposite orders, each by more than any stated margin, and it's otherwise too close to tell if one is within that margin. Signs are counted likewise. A percentage is null where the mean size is within the margin. Agreement between methods doesn't show that they're right.", "quantities": [{"quantity": "the electron barrier at the top electrode, with the polarisation pointing towards it, with HSE06's band edges, in eV", "methods_and_checks": ["Each is a shorted, periodic stack at 0 K, relaxed in r²SCAN+rVV10 in VASP from one domain, with interfaces that the learned potential PET-MAD proposed. The other methods are single points on that structure. The electrodes are strained onto the film, by amounts and in cells that can differ between members. An alloy is one ordered arrangement. A stack with an electrode of pure Fe, Co or Ni has collinear spin, and any other has no spin, even if it's magnetic. A barrier is the distance from the Fermi level to the film's band edge, extrapolated to its outermost cations along the straight line of the electrostatic potential at its middle's atoms, whose slope is the field. In a polar (001) fluorite that line is fitted with a tail from each face, which falls to 31% a plane, so its field is the one that the middle would have without the faces' distortions. The values with HSE06's edges are r²SCAN+rVV10's, moved by HSE06's shift of the edge in the film's bulk, so for one bulk their changes are r²SCAN+rVV10's own. These ideal interfaces miss our marks against measured ones, which are rough, oxidised and full of defects. Our 52 barriers with HSE06's edges are a mean of 0.6 eV (28%) off, counting three that we couldn't calculate as wholly wrong, and their changes between electrodes 0.47 eV (94%), with 71% of signs right. In GaN the Fermi level always came out too near the valence band, by up to 1.2 eV. In our own tests, HSE06 in the whole stack differed from its edges alone by a mean of 0.15 eV, and by up to 0.7 (25%). An electrode twice as thick moved two stacks' barriers by up to 0.07 eV (3%), and Quantum ESPRESSO matched VASP's PBEsol barriers to a mean of 0.01 eV (under 1%). Faces of nearly the same energy can have very different barriers, and the search can miss a lower one. Between HfO₂, Hf₀.₅Zr₀.₅O₂ and ZrO₂ on one electrode, beyond the usual shift between those films, 30% of the barriers differed by over 0.25 eV (14% of their mean), and the worst by 2.5 eV, which can reverse the change on switching. So such a difference may come from the face that was found, and not from the film or electrode."], "members": [{"member": "AlN", "note": "Its cell has 58 Å², with an electrode strained by up to 5%. It has doubts on a distorted electrode.", "HSE06's edges on r²SCAN+rVV10's line-up": 2.4}, {"member": "Al₀.₆₇Sc₀.₃₃N", "note": "Its cell has 83 Å², with an electrode strained by up to 4%. It has doubts on a distorted electrode.", "HSE06's edges on r²SCAN+rVV10's line-up": 1.55}]}, {"quantity": "the electron barrier at the top electrode, with the polarisation pointing towards it, in eV", "methods_and_checks": ["Each is a shorted, periodic stack at 0 K, relaxed in r²SCAN+rVV10 in VASP from one domain, with interfaces that the learned potential PET-MAD proposed. The other methods are single points on that structure. The electrodes are strained onto the film, by amounts and in cells that can differ between members. An alloy is one ordered arrangement. A stack with an electrode of pure Fe, Co or Ni has collinear spin, and any other has no spin, even if it's magnetic. A barrier is the distance from the Fermi level to the film's band edge, extrapolated to its outermost cations along the straight line of the electrostatic potential at its middle's atoms, whose slope is the field. In a polar (001) fluorite that line is fitted with a tail from each face, which falls to 31% a plane, so its field is the one that the middle would have without the faces' distortions. These ideal interfaces miss our marks against measured ones, which are rough, oxidised and full of defects. Our 52 barriers with HSE06's edges are a mean of 0.6 eV (28%) off, counting three that we couldn't calculate as wholly wrong, and their changes between electrodes 0.47 eV (94%), with 71% of signs right. In GaN the Fermi level always came out too near the valence band, by up to 1.2 eV. In our own tests, HSE06 in the whole stack differed from its edges alone by a mean of 0.15 eV, and by up to 0.7 (25%). An electrode twice as thick moved two stacks' barriers by up to 0.07 eV (3%), and Quantum ESPRESSO matched VASP's PBEsol barriers to a mean of 0.01 eV (under 1%). Faces of nearly the same energy can have very different barriers, and the search can miss a lower one. Between HfO₂, Hf₀.₅Zr₀.₅O₂ and ZrO₂ on one electrode, beyond the usual shift between those films, 30% of the barriers differed by over 0.25 eV (14% of their mean), and the worst by 2.5 eV, which can reverse the change on switching. So such a difference may come from the face that was found, and not from the film or electrode."], "members": [{"member": "AlN", "note": "Its cell has 58 Å², with an electrode strained by up to 5%. It has doubts on a distorted electrode.", "r²SCAN+rVV10": 2.31, "PBEsol": 1.85, "LDA": 1.92, "RPBE": 1.96, "TASK": 3.14}, {"member": "Al₀.₆₇Sc₀.₃₃N", "note": "Its cell has 83 Å², with an electrode strained by up to 4%. It has doubts on a distorted electrode.", "r²SCAN+rVV10": 1.21, "PBEsol": 0.93, "LDA": 0.86, "RPBE": 1.06, "TASK": 1.61}], "agreement": {"margin": 0.05, "all methods": {"on_each_member's_sign": {"agree": 2, "disagree": 0}, "on_each_pair's_order": {"agree": 1, "disagree": 0}}, "PBEsol against r²SCAN+rVV10": {"on_each_member's_sign": {"agree": 2, "disagree": 0}, "on_each_pair's_order": {"agree": 1, "disagree": 0}, "mean_difference": -0.37, "mean_absolute_difference_as_percent_of_the_mean_size": 21.0, "mean_absolute_difference_in_changes_between_members_as_percent_of_their_mean_size": 16.4}, "LDA against r²SCAN+rVV10": {"on_each_member's_sign": {"agree": 2, "disagree": 0}, "on_each_pair's_order": {"agree": 1, "disagree": 0}, "mean_difference": -0.37, "mean_absolute_difference_as_percent_of_the_mean_size": 21.0, "mean_absolute_difference_in_changes_between_members_as_percent_of_their_mean_size": 3.6}, "RPBE against r²SCAN+rVV10": {"on_each_member's_sign": {"agree": 2, "disagree": 0}, "on_each_pair's_order": {"agree": 1, "disagree": 0}, "mean_difference": -0.25, "mean_absolute_difference_as_percent_of_the_mean_size": 14.2, "mean_absolute_difference_in_changes_between_members_as_percent_of_their_mean_size": 18.2}, "TASK against r²SCAN+rVV10": {"on_each_member's_sign": {"agree": 2, "disagree": 0}, "on_each_pair's_order": {"agree": 1, "disagree": 0}, "mean_difference": 0.615, "mean_absolute_difference_as_percent_of_the_mean_size": 34.9, "mean_absolute_difference_in_changes_between_members_as_percent_of_their_mean_size": 39.1}}}, {"quantity": "the electron barrier at the top electrode, with the polarisation pointing away from it, with HSE06's band edges, in eV", "methods_and_checks": ["Each is a shorted, periodic stack at 0 K, relaxed in r²SCAN+rVV10 in VASP from one domain, with interfaces that the learned potential PET-MAD proposed. The other methods are single points on that structure. The electrodes are strained onto the film, by amounts and in cells that can differ between members. An alloy is one ordered arrangement. A stack with an electrode of pure Fe, Co or Ni has collinear spin, and any other has no spin, even if it's magnetic. A barrier is the distance from the Fermi level to the film's band edge, extrapolated to its outermost cations along the straight line of the electrostatic potential at its middle's atoms, whose slope is the field. In a polar (001) fluorite that line is fitted with a tail from each face, which falls to 31% a plane, so its field is the one that the middle would have without the faces' distortions. The values with HSE06's edges are r²SCAN+rVV10's, moved by HSE06's shift of the edge in the film's bulk, so for one bulk their changes are r²SCAN+rVV10's own. These ideal interfaces miss our marks against measured ones, which are rough, oxidised and full of defects. Our 52 barriers with HSE06's edges are a mean of 0.6 eV (28%) off, counting three that we couldn't calculate as wholly wrong, and their changes between electrodes 0.47 eV (94%), with 71% of signs right. In GaN the Fermi level always came out too near the valence band, by up to 1.2 eV. In our own tests, HSE06 in the whole stack differed from its edges alone by a mean of 0.15 eV, and by up to 0.7 (25%). An electrode twice as thick moved two stacks' barriers by up to 0.07 eV (3%), and Quantum ESPRESSO matched VASP's PBEsol barriers to a mean of 0.01 eV (under 1%). Faces of nearly the same energy can have very different barriers, and the search can miss a lower one. Between HfO₂, Hf₀.₅Zr₀.₅O₂ and ZrO₂ on one electrode, beyond the usual shift between those films, 30% of the barriers differed by over 0.25 eV (14% of their mean), and the worst by 2.5 eV, which can reverse the change on switching. So such a difference may come from the face that was found, and not from the film or electrode."], "members": [{"member": "AlN", "note": "Its cell has 58 Å², with an electrode strained by up to 5%. It has doubts on a distorted electrode.", "HSE06's edges on r²SCAN+rVV10's line-up": 2.36}, {"member": "Al₀.₆₇Sc₀.₃₃N", "note": "Its cell has 83 Å², with an electrode strained by up to 4%. It has doubts on a distorted electrode.", "HSE06's edges on r²SCAN+rVV10's line-up": 0.9}]}, {"quantity": "the electron barrier at the top electrode, with the polarisation pointing away from it, in eV", "methods_and_checks": ["Each is a shorted, periodic stack at 0 K, relaxed in r²SCAN+rVV10 in VASP from one domain, with interfaces that the learned potential PET-MAD proposed. The other methods are single points on that structure. The electrodes are strained onto the film, by amounts and in cells that can differ between members. An alloy is one ordered arrangement. A stack with an electrode of pure Fe, Co or Ni has collinear spin, and any other has no spin, even if it's magnetic. A barrier is the distance from the Fermi level to the film's band edge, extrapolated to its outermost cations along the straight line of the electrostatic potential at its middle's atoms, whose slope is the field. In a polar (001) fluorite that line is fitted with a tail from each face, which falls to 31% a plane, so its field is the one that the middle would have without the faces' distortions. These ideal interfaces miss our marks against measured ones, which are rough, oxidised and full of defects. Our 52 barriers with HSE06's edges are a mean of 0.6 eV (28%) off, counting three that we couldn't calculate as wholly wrong, and their changes between electrodes 0.47 eV (94%), with 71% of signs right. In GaN the Fermi level always came out too near the valence band, by up to 1.2 eV. In our own tests, HSE06 in the whole stack differed from its edges alone by a mean of 0.15 eV, and by up to 0.7 (25%). An electrode twice as thick moved two stacks' barriers by up to 0.07 eV (3%), and Quantum ESPRESSO matched VASP's PBEsol barriers to a mean of 0.01 eV (under 1%). Faces of nearly the same energy can have very different barriers, and the search can miss a lower one. Between HfO₂, Hf₀.₅Zr₀.₅O₂ and ZrO₂ on one electrode, beyond the usual shift between those films, 30% of the barriers differed by over 0.25 eV (14% of their mean), and the worst by 2.5 eV, which can reverse the change on switching. So such a difference may come from the face that was found, and not from the film or electrode."], "members": [{"member": "AlN", "note": "Its cell has 58 Å², with an electrode strained by up to 5%. It has doubts on a distorted electrode.", "r²SCAN+rVV10": 2.27, "PBEsol": 1.83, "LDA": 1.91, "RPBE": 1.93, "TASK": 3.04}, {"member": "Al₀.₆₇Sc₀.₃₃N", "note": "Its cell has 83 Å², with an electrode strained by up to 4%. It has doubts on a distorted electrode.", "r²SCAN+rVV10": 0.56, "PBEsol": 0.38, "LDA": 0.33, "RPBE": 0.48, "TASK": 0.81}], "agreement": {"margin": 0.05, "all methods": {"on_each_member's_sign": {"agree": 2, "disagree": 0}, "on_each_pair's_order": {"agree": 1, "disagree": 0}}, "PBEsol against r²SCAN+rVV10": {"on_each_member's_sign": {"agree": 2, "disagree": 0}, "on_each_pair's_order": {"agree": 1, "disagree": 0}, "mean_difference": -0.31, "mean_absolute_difference_as_percent_of_the_mean_size": 21.9, "mean_absolute_difference_in_changes_between_members_as_percent_of_their_mean_size": 15.2}, "LDA against r²SCAN+rVV10": {"on_each_member's_sign": {"agree": 2, "disagree": 0}, "on_each_pair's_order": {"agree": 1, "disagree": 0}, "mean_difference": -0.295, "mean_absolute_difference_as_percent_of_the_mean_size": 20.8, "mean_absolute_difference_in_changes_between_members_as_percent_of_their_mean_size": 7.6}, "RPBE against r²SCAN+rVV10": {"on_each_member's_sign": {"agree": 2, "disagree": 0}, "on_each_pair's_order": {"agree": 1, "disagree": 0}, "mean_difference": -0.21, "mean_absolute_difference_as_percent_of_the_mean_size": 14.8, "mean_absolute_difference_in_changes_between_members_as_percent_of_their_mean_size": 15.2}, "TASK against r²SCAN+rVV10": {"on_each_member's_sign": {"agree": 2, "disagree": 0}, "on_each_pair's_order": {"agree": 1, "disagree": 0}, "mean_difference": 0.51, "mean_absolute_difference_as_percent_of_the_mean_size": 36.0, "mean_absolute_difference_in_changes_between_members_as_percent_of_their_mean_size": 30.4}}}, {"quantity": "the upward polarisation in the film's middle, as a share of the bulk's at the same strain, after relaxing from the upward state", "methods_and_checks": ["Each is a shorted, periodic stack at 0 K, relaxed in r²SCAN+rVV10 in VASP from one domain, with interfaces that the learned potential PET-MAD proposed. The other methods are single points on that structure. The electrodes are strained onto the film, by amounts and in cells that can differ between members. An alloy is one ordered arrangement. A stack with an electrode of pure Fe, Co or Ni has collinear spin, and any other has no spin, even if it's magnetic. The barriers' changes on switching also miss our mark. Eight are a mean of 0.7 eV (130%) from measured ones, which is worse than guessing no change. SrRuO₃'s screening length on BaTiO₃ is 2.1 and 3.4 times two measured ones. An electrode twice as thick moved two stacks' changes by 0.05 eV (14 and 10%). Faces of nearly the same energy can have very different barriers, and the search can miss a lower one. Between HfO₂, Hf₀.₅Zr₀.₅O₂ and ZrO₂ on one electrode, beyond the usual shift between those films, 30% of the barriers differed by over 0.25 eV (14% of their mean), and the worst by 2.5 eV, which can reverse the change on switching. So such a difference may come from the face that was found, and not from the film or electrode."], "members": [{"member": "AlN", "note": "Its cell has 58 Å², with an electrode strained by up to 5%. It has doubts on a distorted electrode.", "r²SCAN+rVV10": 1.0}, {"member": "Al₀.₆₇Sc₀.₃₃N", "note": "Its cell has 83 Å², with an electrode strained by up to 4%. It has doubts on a distorted electrode.", "r²SCAN+rVV10": 1.03}]}, {"quantity": "the top electrode's electron barrier with the polarisation pointing away from it, less that with it pointing towards it, in eV", "methods_and_checks": ["Each is a shorted, periodic stack at 0 K, relaxed in r²SCAN+rVV10 in VASP from one domain, with interfaces that the learned potential PET-MAD proposed. The other methods are single points on that structure. The electrodes are strained onto the film, by amounts and in cells that can differ between members. An alloy is one ordered arrangement. A stack with an electrode of pure Fe, Co or Ni has collinear spin, and any other has no spin, even if it's magnetic. A barrier is the distance from the Fermi level to the film's band edge, extrapolated to its outermost cations along the straight line of the electrostatic potential at its middle's atoms, whose slope is the field. In a polar (001) fluorite that line is fitted with a tail from each face, which falls to 31% a plane, so its field is the one that the middle would have without the faces' distortions. A cubic electrode on a perovskite starts from one registry in both polarities, and otherwise each polarity has its own lowest interfaces. A change in their bonding can outweigh the imperfect screening, and reverse the sign. The barriers' changes on switching also miss our mark. Eight are a mean of 0.7 eV (130%) from measured ones, which is worse than guessing no change. SrRuO₃'s screening length on BaTiO₃ is 2.1 and 3.4 times two measured ones. An electrode twice as thick moved two stacks' changes by 0.05 eV (14 and 10%). Faces of nearly the same energy can have very different barriers, and the search can miss a lower one. Between HfO₂, Hf₀.₅Zr₀.₅O₂ and ZrO₂ on one electrode, beyond the usual shift between those films, 30% of the barriers differed by over 0.25 eV (14% of their mean), and the worst by 2.5 eV, which can reverse the change on switching. So such a difference may come from the face that was found, and not from the film or electrode."], "members": [{"member": "AlN", "note": "Its cell has 58 Å², with an electrode strained by up to 5%. It has doubts on a distorted electrode.", "r²SCAN+rVV10": -0.04, "PBEsol": -0.02, "LDA": 0.0, "RPBE": -0.03, "TASK": -0.1}, {"member": "Al₀.₆₇Sc₀.₃₃N", "note": "Its cell has 83 Å², with an electrode strained by up to 4%. It has doubts on a distorted electrode.", "r²SCAN+rVV10": -0.65, "PBEsol": -0.55, "LDA": -0.53, "RPBE": -0.58, "TASK": -0.8}], "agreement": {"margin": 0.05, "all methods": {"on_each_member's_sign": {"agree": 1, "disagree": 0, "too_close_to_tell": 1}, "on_each_pair's_order": {"agree": 1, "disagree": 0}}, "PBEsol against r²SCAN+rVV10": {"on_each_member's_sign": {"agree": 1, "disagree": 0, "too_close_to_tell": 1}, "on_each_pair's_order": {"agree": 1, "disagree": 0}, "mean_difference": 0.06, "mean_absolute_difference_as_percent_of_the_mean_size": 17.4, "mean_absolute_difference_in_changes_between_members_as_percent_of_their_mean_size": 13.1}, "LDA against r²SCAN+rVV10": {"on_each_member's_sign": {"agree": 1, "disagree": 0, "too_close_to_tell": 1}, "on_each_pair's_order": {"agree": 1, "disagree": 0}, "mean_difference": 0.08, "mean_absolute_difference_as_percent_of_the_mean_size": 23.2, "mean_absolute_difference_in_changes_between_members_as_percent_of_their_mean_size": 13.1}, "RPBE against r²SCAN+rVV10": {"on_each_member's_sign": {"agree": 1, "disagree": 0, "too_close_to_tell": 1}, "on_each_pair's_order": {"agree": 1, "disagree": 0}, "mean_difference": 0.04, "mean_absolute_difference_as_percent_of_the_mean_size": 11.6, "mean_absolute_difference_in_changes_between_members_as_percent_of_their_mean_size": 9.8}, "TASK against r²SCAN+rVV10": {"on_each_member's_sign": {"agree": 1, "disagree": 0, "too_close_to_tell": 1}, "on_each_pair's_order": {"agree": 1, "disagree": 0}, "mean_difference": -0.105, "mean_absolute_difference_as_percent_of_the_mean_size": 30.4, "mean_absolute_difference_in_changes_between_members_as_percent_of_their_mean_size": 14.8}}}, {"quantity": "the top electrode's effective screening length, in Å", "methods_and_checks": ["Each is a shorted, periodic stack at 0 K, relaxed in r²SCAN+rVV10 in VASP from one domain, with interfaces that the learned potential PET-MAD proposed. The other methods are single points on that structure. The electrodes are strained onto the film, by amounts and in cells that can differ between members. An alloy is one ordered arrangement. A stack with an electrode of pure Fe, Co or Ni has collinear spin, and any other has no spin, even if it's magnetic. A barrier is the distance from the Fermi level to the film's band edge, extrapolated to its outermost cations along the straight line of the electrostatic potential at its middle's atoms, whose slope is the field. In a polar (001) fluorite that line is fitted with a tail from each face, which falls to 31% a plane, so its field is the one that the middle would have without the faces' distortions. The effective screening length is ε₀ times the barrier's change on switching, over the displacement field's. A cubic electrode on a perovskite starts from one registry in both polarities, and otherwise each polarity has its own lowest interfaces. A change in their bonding can outweigh the imperfect screening, and reverse the sign. The barriers' changes on switching also miss our mark. Eight are a mean of 0.7 eV (130%) from measured ones, which is worse than guessing no change. SrRuO₃'s screening length on BaTiO₃ is 2.1 and 3.4 times two measured ones. An electrode twice as thick moved two stacks' changes by 0.05 eV (14 and 10%). Faces of nearly the same energy can have very different barriers, and the search can miss a lower one. Between HfO₂, Hf₀.₅Zr₀.₅O₂ and ZrO₂ on one electrode, beyond the usual shift between those films, 30% of the barriers differed by over 0.25 eV (14% of their mean), and the worst by 2.5 eV, which can reverse the change on switching. So such a difference may come from the face that was found, and not from the film or electrode."], "members": [{"member": "AlN", "note": "Its cell has 58 Å², with an electrode strained by up to 5%. It has doubts on a distorted electrode.", "r²SCAN+rVV10": -0.001}, {"member": "Al₀.₆₇Sc₀.₃₃N", "note": "Its cell has 83 Å², with an electrode strained by up to 4%. It has doubts on a distorted electrode.", "r²SCAN+rVV10": -0.026}]}, {"quantity": "the field along the polarisation, in MV/cm", "methods_and_checks": ["Each is a shorted, periodic stack at 0 K, relaxed in r²SCAN+rVV10 in VASP from one domain, with interfaces that the learned potential PET-MAD proposed. The other methods are single points on that structure. The electrodes are strained onto the film, by amounts and in cells that can differ between members. An alloy is one ordered arrangement. A stack with an electrode of pure Fe, Co or Ni has collinear spin, and any other has no spin, even if it's magnetic. A barrier is the distance from the Fermi level to the film's band edge, extrapolated to its outermost cations along the straight line of the electrostatic potential at its middle's atoms, whose slope is the field. In a polar (001) fluorite that line is fitted with a tail from each face, which falls to 31% a plane, so its field is the one that the middle would have without the faces' distortions. A cubic electrode on a perovskite starts from one registry in both polarities, and otherwise each polarity has its own lowest interfaces. A change in their bonding can outweigh the imperfect screening, and reverse the sign. The barriers' changes on switching also miss our mark. Eight are a mean of 0.7 eV (130%) from measured ones, which is worse than guessing no change. SrRuO₃'s screening length on BaTiO₃ is 2.1 and 3.4 times two measured ones. An electrode twice as thick moved two stacks' changes by 0.05 eV (14 and 10%). Faces of nearly the same energy can have very different barriers, and the search can miss a lower one. Between HfO₂, Hf₀.₅Zr₀.₅O₂ and ZrO₂ on one electrode, beyond the usual shift between those films, 30% of the barriers differed by over 0.25 eV (14% of their mean), and the worst by 2.5 eV, which can reverse the change on switching. So such a difference may come from the face that was found, and not from the film or electrode."], "members": [{"member": "AlN", "note": "Its cell has 58 Å², with an electrode strained by up to 5%. It has doubts on a distorted electrode.", "r²SCAN+rVV10": 0.22, "PBEsol": 0.1, "LDA": 0.02, "RPBE": 0.15, "TASK": 0.59}, {"member": "Al₀.₆₇Sc₀.₃₃N", "note": "Its cell has 83 Å², with an electrode strained by up to 4%. It has doubts on a distorted electrode.", "r²SCAN+rVV10": 3.71, "PBEsol": 3.17, "LDA": 3.06, "RPBE": 3.32, "TASK": 4.56}], "agreement": {"margin": 0.3, "all methods": {"on_each_member's_sign": {"agree": 1, "disagree": 0, "too_close_to_tell": 1}, "on_each_pair's_order": {"agree": 1, "disagree": 0}}, "PBEsol against r²SCAN+rVV10": {"on_each_member's_sign": {"agree": 1, "disagree": 0, "too_close_to_tell": 1}, "on_each_pair's_order": {"agree": 1, "disagree": 0}, "mean_difference": -0.33, "mean_absolute_difference_as_percent_of_the_mean_size": 16.8, "mean_absolute_difference_in_changes_between_members_as_percent_of_their_mean_size": 12.0}, "LDA against r²SCAN+rVV10": {"on_each_member's_sign": {"agree": 1, "disagree": 0, "too_close_to_tell": 1}, "on_each_pair's_order": {"agree": 1, "disagree": 0}, "mean_difference": -0.425, "mean_absolute_difference_as_percent_of_the_mean_size": 21.6, "mean_absolute_difference_in_changes_between_members_as_percent_of_their_mean_size": 12.9}, "RPBE against r²SCAN+rVV10": {"on_each_member's_sign": {"agree": 1, "disagree": 0, "too_close_to_tell": 1}, "on_each_pair's_order": {"agree": 1, "disagree": 0}, "mean_difference": -0.23, "mean_absolute_difference_as_percent_of_the_mean_size": 11.7, "mean_absolute_difference_in_changes_between_members_as_percent_of_their_mean_size": 9.2}, "TASK against r²SCAN+rVV10": {"on_each_member's_sign": {"agree": 1, "disagree": 0, "too_close_to_tell": 1}, "on_each_pair's_order": {"agree": 1, "disagree": 0}, "mean_difference": 0.61, "mean_absolute_difference_as_percent_of_the_mean_size": 31.0, "mean_absolute_difference_in_changes_between_members_as_percent_of_their_mean_size": 13.8}}}]}